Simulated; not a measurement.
{"formula": "La6OsPt2Cl3", "space_group": "C2/m", "property": "Mössbauer parameters", "of": {"nucleus": "189Os"}, "method": {"name": "r²SCAN+rVV10", "program": "dft", "known_error": "These runs use's own PAW data, which differ from the ground state's."}, "notes": ["The parameters are for atoms at rest. Velocities are for the γ ray of 36.2 keV. The coupling is eQVzz, for the ground level's tabulated quadrupole moment Q of +860 mb (Stone, IAEA, INDC(NDS)-0833, 2021).", "The isomer shift is against a source of ¹⁸⁹Ir, from the density at the nucleus by a straight line that is fitted to the measured shifts of 5 sites. So few sites, none of them in an alloy, make the known error itself unsure, and three of them are complex ions, which we calculated in salts of our own choice. We haven't compared this nucleus's calculated couplings with measured ones.", "Spin–orbit coupling is left out, which can move the gradients at and beside Os and Pt. In our tests it moved some heavy elements' by next to nothing, and Bi's in Bi₂Se₃ by over half."], "structure": {"cell": {"a": 7.241, "b": 12.573, "c": 7.863, "beta": 107.84}, "sites": [["La", "4i", 0.2514, 0, 0.7902], ["La", "8j", 0.231, 0.1606, 0.2111], ["Os", "2a", 0, 0, 0], ["Pt", "4g", 0, 0.3328, 0], ["Cl", "2d", 0, 0.5, 0.5], ["Cl", "4h", 0, 0.1632, 0.5]], "relaxed_in": "r²SCAN+rVV10", "starting_structure": "a calculated one from the Alexandria database"}, "values": {"sites": {"Os": {"isomer_shift_mm_per_s": -3.5, "quadrupole_coupling_mm_per_s": -8.8, "Vzz_1e21_V_per_m2": -12.4, "asymmetry": 0.13, "Vzz_axis": "at 59° to its shortest bond (to La)"}}}, "ground_state": {"method": "r²SCAN+rVV10", "program": "dft", "energy_above_hull_meV_per_atom": 0, "magnetic_order": "none"}, "notes_on_the_results": {"notes": ["By Löwdin's projections in the DFT code, Os's d orbitals hold 7.21 electrons, and dxy + dx²−y² − (dxz + dyz)/2 − dz² is 0.00, with z along the axis of Vzz. These counts move charge from anions to cations, so they compare only between sites with like neighbours, and to about 0.03 electron. A positive imbalance makes Vzz more positive, but uneven p orbitals, which aren't counted, often outweigh it."]}, "run_times": {"this_property": ["r²SCAN+rVV10 single point with electric field gradients (12 atoms, 525 k-points): 2.8 min on 4 vCPUs (Intel Xeon).", "r²SCAN+rVV10 single point with electric field gradients on a coarser k-mesh as a check (12 atoms, 294 k-points): 70 s on 4 vCPUs (Intel Xeon).", "r²SCAN+rVV10 single point (12 atoms, 294 k-points): 30 s on 16 vCPUs (Intel Xeon).", "Together these used 24 vCPU-minutes."]}}